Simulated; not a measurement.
{"series": "Interstitial H, in a stack of amorphous SiO₂ between TaN(001) electrodes with 4.0 more O per nm², by its depth", "what_changes": "its depth", "about": "These values are gathered from the members' own records, and the series may have further members that aren't given here. A pair of members is compared in the methods that have both. The methods disagree on it if two put it in opposite orders, each by more than any stated margin, and it's otherwise too close to tell if one is within that margin. Signs are counted likewise. A percentage is null where the mean size is within the margin. Agreement between methods doesn't show that they're right.", "quantities": [{"quantity": "the formation energy at the electrode's Fermi level, with atoms from their elements, in eV", "methods_and_checks": ["Plane-wave PAW DFT, with waves that fade out about a cutoff of 510 eV and end at 561, a shifted 2×2×1 k-mesh and 0.2 eV of Gaussian smearing, extrapolated to none. The meta-GGA r²SCAN relaxed all the atoms, and so did the screened hybrid HSE06 for a defect that was put over 3.5 Å into the oxide. The other values, with the meta-GGA LAK's and the GGA PBEsol's, are single points on r²SCAN's structures. Each functional's last run had a search for lower electronic states, and a free spin unless a note says otherwise. A hybrid gives the oxide the widest gap of these, and is the least suited to the metal. Against 10 measured barriers for electrons, in stacks with stoichiometric interfaces, HSE06 was 1.34 eV off on average (42% of their size), mostly too low. That failed our check, as it did no better between like cases than predicting no change. Against 8 measured barriers for electrons, in stacks with oxidised interfaces, HSE06 was 0.80 eV off on average (25% of their size), mostly too low. That failed our check, as it did no better between like cases than predicting no change. A defect's shift of the barrier had the measured sign in 9 of 9 cases in HSE06, as a median over sites, though 7 of those medians were under 0.1 eV. No formation energy or size of a shift was checked. The members also differ in their sites' own bonding. The cell is neutral, so any charge on the defect comes from the electrodes, whose Fermi level sets it. Every value is for this cell's 8.0 × 10¹³ defects per cm², with no correction to a lone defect. Inside the oxide that density favours smaller charges, lowers a positive defect's levels and raises a negative one's. No value has vibrations or temperature."], "members": [{"member": "3.2 Å inside the electrode from interface 1", "HSE06": 1.48, "LAK": 1.23, "r²SCAN": 1.37, "PBEsol": 1.38}, {"member": "1.6 Å from the electrode's outer plane at interface 1", "HSE06": 0.07, "LAK": -0.03, "r²SCAN": 0.06, "PBEsol": 0.09}, {"member": "8.2 Å from the electrode's outer plane at interface 1, in the amorphous SiO₂", "note": "In HSE06 and r²SCAN the bonding also changed over 5 Å from the defect (Ta123–O134, N89–Ta123, N111–Ta123 and O134–Si271), which is particular to this model, and the bands' shifts include that dipole. Atoms there moved by up to 1.6 Å, so in another cell the energy could differ by half an eV or more.", "HSE06": -1.47, "LAK": -2.37, "r²SCAN": -1.85}], "agreement": {"margin": 0.05, "all methods": {"on_each_member's_sign": {"agree": 2, "disagree": 0, "too_close_to_tell": 1}, "on_each_pair's_order": {"agree": 3, "disagree": 0}}, "LAK against HSE06": {"on_each_member's_sign": {"agree": 2, "disagree": 0, "too_close_to_tell": 1}, "on_each_pair's_order": {"agree": 3, "disagree": 0}, "mean_difference": -0.417, "mean_absolute_difference_as_percent_of_the_mean_size": 41.4, "mean_absolute_difference_in_changes_between_members_as_percent_of_their_mean_size": 27.1}, "r²SCAN against HSE06": {"on_each_member's_sign": {"agree": 3, "disagree": 0}, "on_each_pair's_order": {"agree": 3, "disagree": 0}, "mean_difference": -0.167, "mean_absolute_difference_as_percent_of_the_mean_size": 16.6, "mean_absolute_difference_in_changes_between_members_as_percent_of_their_mean_size": 12.5}, "PBEsol against HSE06": {"on_each_member's_sign": {"agree": 2, "disagree": 0}, "on_each_pair's_order": {"agree": 1, "disagree": 0}, "mean_difference": -0.04, "mean_absolute_difference_as_percent_of_the_mean_size": 7.7, "mean_absolute_difference_in_changes_between_members_as_percent_of_their_mean_size": 8.5}}}, {"quantity": "the shift of the electron barrier at the nearer interface, in eV", "methods_and_checks": ["Plane-wave PAW DFT, with waves that fade out about a cutoff of 510 eV and end at 561, a shifted 2×2×1 k-mesh and 0.2 eV of Gaussian smearing, extrapolated to none. The meta-GGA r²SCAN relaxed all the atoms, and so did the screened hybrid HSE06 for a defect that was put over 3.5 Å into the oxide. The other values, with the meta-GGA LAK's and the GGA PBEsol's, are single points on r²SCAN's structures. Each functional's last run had a search for lower electronic states, and a free spin unless a note says otherwise. A hybrid gives the oxide the widest gap of these, and is the least suited to the metal. Against 10 measured barriers for electrons, in stacks with stoichiometric interfaces, HSE06 was 1.34 eV off on average (42% of their size), mostly too low. That failed our check, as it did no better between like cases than predicting no change. Against 8 measured barriers for electrons, in stacks with oxidised interfaces, HSE06 was 0.80 eV off on average (25% of their size), mostly too low. That failed our check, as it did no better between like cases than predicting no change. A defect's shift of the barrier had the measured sign in 9 of 9 cases in HSE06, as a median over sites, though 7 of those medians were under 0.1 eV. No formation energy or size of a shift was checked. The members also differ in their sites' own bonding. The cell is neutral, so any charge on the defect comes from the electrodes, whose Fermi level sets it. Every value is for this cell's 8.0 × 10¹³ defects per cm², with no correction to a lone defect. Inside the oxide that density favours smaller charges, lowers a positive defect's levels and raises a negative one's. No value has vibrations or temperature."], "members": [{"member": "3.2 Å inside the electrode from interface 1", "HSE06": -0.09, "LAK": -0.08, "r²SCAN": -0.07, "PBEsol": -0.06}, {"member": "1.6 Å from the electrode's outer plane at interface 1", "HSE06": 0.25, "LAK": 0.24, "r²SCAN": 0.23, "PBEsol": 0.22}], "agreement": {"margin": 0.02, "all methods": {"on_each_member's_sign": {"agree": 2, "disagree": 0}, "on_each_pair's_order": {"agree": 1, "disagree": 0}}, "LAK against HSE06": {"on_each_member's_sign": {"agree": 2, "disagree": 0}, "on_each_pair's_order": {"agree": 1, "disagree": 0}, "mean_difference": 0.0, "mean_absolute_difference_as_percent_of_the_mean_size": 5.9, "mean_absolute_difference_in_changes_between_members_as_percent_of_their_mean_size": 5.9}, "r²SCAN against HSE06": {"on_each_member's_sign": {"agree": 2, "disagree": 0}, "on_each_pair's_order": {"agree": 1, "disagree": 0}, "mean_difference": 0.0, "mean_absolute_difference_as_percent_of_the_mean_size": 11.8, "mean_absolute_difference_in_changes_between_members_as_percent_of_their_mean_size": 11.8}, "PBEsol against HSE06": {"on_each_member's_sign": {"agree": 2, "disagree": 0}, "on_each_pair's_order": {"agree": 1, "disagree": 0}, "mean_difference": 0.0, "mean_absolute_difference_as_percent_of_the_mean_size": 17.6, "mean_absolute_difference_in_changes_between_members_as_percent_of_their_mean_size": 17.6}}}]}